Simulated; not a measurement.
{"fragment": "MoOCl2", "formula": "MoOCl2", "face": "Mo(321)", "about": "Part of a network of reactions for the thermal atomic layer deposition of Mo on itself. The slab was cut from the crystal at rev-vdW-DF2's lattice (a = 3.149 Å), and is 8.2 Å thick, with its lowest 45% of atoms held. It has narrow (110) terraces, between close-packed steps. In rev-vdW-DF2's tests of this slab with Cl, CO and an adatom, a finer k-mesh than the energies' moved an energy of adsorption by up to 0.02 eV (0.9%), a wider cell (where the site was the same) by 0.010 eV (0.5%), and more held layers by 0.007 eV (0.4%), where the percentages are of those energies' mean size.", "method": "Plane-wave PAW DFT. rev-vdW-DF2 made the structures and vibrations, from starts that learned potentials proposed, and r²SCAN+rVV10, optB88-vdW and RPBE are single points on those structures. optB88-vdW is close kin to rev-vdW-DF2, so their agreement shows little, and RPBE has no dispersion, so it binds large fragments too weakly. A star marks what is adsorbed. Each fragment is alone in its cell on a clean face, where a film that grows is crowded and rough. Energies are electronic, with no zero-point energy unless they say so. The slab is Mo66, with its lowest 30 atoms held, in a cell of 1.11 nm² by 25 Å, with a dipole correction. Its k-mesh is 2×2 shifted for structures and 3×3 for energies, which are extrapolated from a Gaussian smearing of 0.2 eV. Each energy had a search for lower electronic states. rev-vdW-DF2's also tested for a magnet, and the other methods have spin only where it found one. Free molecules and solids were relaxed in rev-vdW-DF2 too, in cells and meshes of their own, and each method has one cutoff for them and the slab. Atoms count as bonded within 1.22 times the sum of their covalent radii plus 0.1 Å, and hollows of different stacking aren't told apart. Wavenumbers are with the slab held still, so by the reduced mass the stretch of a bond to one of its atoms is too low, by up to about half where that atom is much the lighter.", "search": "The learned potential PET-MAD relaxed 56 starts, which were made by docking it at random sites. It then tried 32 changes to the lowest. Another learned potential relaxed 96 more starts. DFT relaxed 5 of the proposed structures.", "known_errors": ["Against 9 binding energies of H, O and small molecules on Ru, Rh and Ir, derived from measurements, the mean absolute error was 0.33 eV (29% of the mean size) in rev-vdW-DF2, 0.49 (43%) in r²SCAN+rVV10, 0.33 (29%) in optB88-vdW and 0.29 (25%) in RPBE. In rev-vdW-DF2, all of them were too strong. RPBE's error is mostly that of NH₃ and two alkanes, which it binds too weakly or not at all. In rev-vdW-DF2, 7 differences between them of over 0.2 eV (0.61 on average) were 25% off, and 100% had the right sign. So rev-vdW-DF2 missed our pass mark (0.2 eV and 25%, with differences under 50% off and 85% right in sign). Trends between faces are barely tested. No measured case had a halogen, a precursor or a large ligand, or was on Mo or a compound.", "In all 26 whole reactions that were checked against tabulated enthalpies (of metal halides, carbonyls and RuO₄), all four methods put the way from the gaseous precursor to the film too far uphill, by a mean 1.6 to 1.9 eV a molecule (47% to 57% of the mean size). Their spread doesn't show this error, and how it's shared among the steps is unknown.", "A random 75 early fragments were searched again, about three times as hard and from another seed. In rev-vdW-DF2 that found a state over 0.1 eV lower (3% of a mean formation energy) in 6 of them, by at most 0.8 eV. The larger ones among them had had about 50 to 65 starts on PET-MAD, where later ones have 112."], "first_starts_that_became_something_else_on_PET-MAD": {"MoOCl* + Cl*": 24, "MoCl* + Cl* + O*": 1, "MoO* + 2 Cl*": 1}, "adsorption_energy_eV": {"reaction": "MoOCl2(g) → MoOCl2*", "unpaired_electrons_in_the_gas": 2, "rev-vdW-DF2": -6.32, "r²SCAN+rVV10": -6.58, "optB88-vdW": -6.18, "RPBE": -4.43, "range": "2.15 eV, 37% of their mean size (0.40 eV without RPBE)", "signs": "agree"}, "formation_energy_eV": {"reaction": "Mo(solid) + 2 HCl(g) + H2O(g) → MoOCl2* + 2 H2(g)", "rev-vdW-DF2": -5.24, "r²SCAN+rVV10": -5.62, "optB88-vdW": -5.4, "RPBE": -3.85, "range": "1.77 eV, 35% of their mean size (0.38 eV without RPBE)", "signs": "agree"}, "desorption": {"about": "Whole, by detailed balance with an ideal gas, assuming that every collision sticks with no barrier, on 15 sites a nm². It may react sooner. The adsorbate's atoms vibrate harmonically on a rigid slab, with imaginary modes and those under 50 cm⁻¹ raised to that, which understates the entropy of what is loosely bound.", "°C": [200, 300, 400], "rev-vdW-DF2_zero_point_change_on_adsorbing_eV": 0.03, "free_energy_of_adsorption_at_10_Pa_eV": {"rev-vdW-DF2": [-4.82, -4.51, -4.21], "r²SCAN+rVV10": [-5.08, -4.78, -4.48], "optB88-vdW": [-4.67, -4.37, -4.07], "RPBE": [-2.92, -2.62, -2.32]}, "log10_rate_constant_per_s": {"rev-vdW-DF2": [-47.5, -36.0, -27.9], "r²SCAN+rVV10": [-50.3, -38.3, -29.8], "optB88-vdW": [-46.0, -34.7, -26.8], "RPBE": [-27.4, -19.3, -13.7], "range": [22.9, 19.0, 16.1], "range_without_RPBE": [4.3, 3.6, 3.0]}}, "in_rev-vdW-DF2": {"bonded": "Mo to 6 Mo; Cl to 2 Mo; Cl to 1 Mo; O to 3 Mo", "bonds_to_the_slab_Å": {"Mo1–Mo(s)": [2.5, 2.68, 2.72, 2.86, 3.1, 3.11], "Cl2–Mo(s)": [2.54, 2.55], "Cl3–Mo(s)": [2.52], "O4–Mo(s)": [2.07, 2.17, 2.19]}, "own_bonds_Å": {"Mo1–Cl2": 2.72, "Mo1–Cl3": 2.4, "Mo1–O4": 2.12}, "bader_charge_e": -1.69, "bader_charges_e": {"Mo1": 0.62, "Cl2": -0.59, "Cl3": -0.59, "O4": -1.12}, "work_function_eV": {"clean": 4.45, "with_it": 4.59}, "d_band_centre_of_the_bonded_atoms_when_clean_eV": -0.19, "largest_move_of_a_slab_atom_Å": 0.18, "wavenumbers_cm-1": "72 95 113 128 136 186 196 243 294 324 371 469", "poses_and_their_eV_above_it_on_the_structures_mesh": [["Mo to 6 Mo; Cl to 2 Mo; Cl to 1 Mo; O to 3 Mo", 0.0], ["Mo to 6 Mo; Cl to 1 Mo; Cl to 2 Mo; O to 3 Mo", 0.07]], "structure_Å": "Mo1 0.00 0.00 0.78; Cl2 -1.94 -1.24 2.23; Cl3 -0.55 2.12 1.78; O4 0.74 -1.99 0.69; Mo(s) 1.07 -1.50 -1.40; Mo(s) -1.01 0.37 -1.48; Mo(s) -0.02 2.77 -0.60; Mo(s) 2.02 0.95 -0.70; Mo(s) -3.01 -0.36 0.10; Mo(s) -1.20 -2.33 0.05; Mo(s) 1.03 -4.05 0.03"}, "doubts": ["Some of these results are doubtful; see the notes after them."], "notes_on_the_results": {"doubts": ["In DFT 3 of its 5 starts didn't stay whole, and the lowest of those became MoOCl* + Cl*, so this minimum may be a high and short-lived one, whose energy is no guide to how strongly the face binds it."]}, "run_times": ["a search for a fragment's poses with the learned potential PET-MAD (70 atoms): 146 s on 16 vCPUs (AMD EPYC).", "relaxations with a learned potential, and not DFT (70 atoms): 19 s on one shared H100.", "rev-vdW-DF2 relaxation of a slab, 6 runs (66 to 70 atoms): 29 to 298 s each on 16 vCPUs (AMD EPYC).", "rev-vdW-DF2 single point on a slab, with a search for lower electronic states, 3 runs (66 to 70 atoms): 16 to 494 s each on 16 vCPUs (AMD EPYC).", "r²SCAN+rVV10 single point on a slab, with a search for lower electronic states, 2 runs (66 to 70 atoms): 117 to 184 s each on 16 vCPUs (AMD EPYC).", "optB88-vdW single point on a slab, with a search for lower electronic states, 2 runs (66 to 70 atoms): 36 to 63 s each on 16 vCPUs (AMD EPYC).", "RPBE single point on a slab, with a search for lower electronic states, 2 runs (66 to 70 atoms): 34 to 65 s each on 16 vCPUs (AMD EPYC).", "rev-vdW-DF2 force constants of an adsorbate by finite differences in the DFT code (70 atoms): 391 s on 16 vCPUs (AMD EPYC)."]}